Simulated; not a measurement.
{"formula": "Er2Mg", "space_group": "I4/mmm", "property": "magnetic moments under pressure", "method": {"name": "r²SCAN, from cells of slightly less and more volume with the shape and atoms relaxed, at 0 K", "program": "our DFT code", "known_error": "In our tests of r²SCAN on three strongly magnetic metals, the net moment's fall with pressure was within 12% of the measured one in two of them, but three times too small in YFe₂, and in 29 crystals whose d ln m/d ln V was 1 or more, another meta-GGA found no magnetic order in half, and typically differed by a factor of two in the rest; none of those tests used our PAW files with 4f in the core."}, "notes": ["The remaining notes are on the crystal's structure and ground state.", "Er is calculated as trivalent, with its 4f electrons held in the core, so their moment and levels are left out. Its PAW file is pslibrary's, regenerated with an added f projector that was set by agreement with VASP.", "r²SCAN can give a metal moments that are too large, or that the real one lacks, and can choose the wrong order."], "values": {"log_moment_slope_with_log_volume": null, "hydrostatic_bulk_modulus_GPa": 43.9}, "structure": {"cell": {"a": 3.582, "c": 13.266}, "sites": [["Er", "4e", 0, 0, 0.3389], ["Mg", "2a", 0, 0, 0]], "relaxed_in": "r²SCAN", "starting_structure": "a calculated one from the Materials Project"}, "ground_state": {"method": "r²SCAN", "program": "our DFT code", "energy_above_hull_meV_per_atom": 12, "magnetic_order_without_4f_moments": "ferromagnetic"}, "notes_on_the_results": {"notes": ["With 2% less and more volume (steps of 0.02 in ln V), and the shape and atoms relaxed, in the same magnetic order, the pressure changes by +0.90 and −0.85 GPa, which is a bulk modulus of 43.9 GPa. Each 1% of volume changes a by 0.27% and c by 0.45%.", "The remaining notes are on the crystal's structure and ground state.", "The crystal lies 12 meV per atom above another structure of this formula, one from the Materials Project in space group Cmcm.", "Its lanthanide's own metal may have a lower magnetic order or stacking than we have counted, which could raise the energy above the hull slightly."]}, "run_times": {"this_property": ["Our DFT code, r²SCAN relaxation in a fixed cell, 5 runs (3 atoms, 2,700 k-points, spin-polarised): from 14 s (1 step) to 22 s (3 steps) on 16 vCPUs (AMD EPYC), summing to 84 s."]}}